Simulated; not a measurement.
{"formula": "GaSn5", "space_group": "Cmmm", "property": "orbital make-up of the electronic states", "method": {"name": "r²SCAN, with Löwdin's projections of the states", "program": "our DFT code", "known_error": "In our tests on 61 crystals, our DFT code and VASP agreed within 0.05 eV on a centre and 1 point on a share nine times in ten, but another choice of orbitals often changes a share by 10 to 60% of itself, and typically moves a centre by 0.1 eV, or by 0.3 for an early metal's d and 0.7 for a metal's p."}, "notes": ["Our DFT code projects the states on free atoms' orbitals, made orthogonal by Löwdin's method, and our own script averages over energy, so counts and shares are approximate.", "A shell's centre is the mean energy of the middle 80% of its filled states, over all its element's atoms, and its marks are the means around their 10% and 90% points. Its count includes its share of the bonds, so a formally empty shell has one too.", "Energies are from the Fermi level, and states are counted down to −17 eV. A shell may have gaps between its marks, so its centre is a mean and needn't be a level. Weight in a distant band can pull a mark far out, and the centre too.", "Densities of states are of both spins, and are converged to about 5%, except beside narrow peaks and in dips. Those at the Fermi level are averaged over about 0.1 eV, so beside a steep edge they take in its tail.", "The rest of the states lies in shells that aren't named, such as most elements' outer s, or in no orbital, as between the atoms.", "These states are calculated without spin–orbit coupling, which would split Sn 5p.", "The remaining notes are on the crystal's structure and ground state.", "r²SCAN puts grey tin, the reference for Sn, about 0.1 eV per atom too far below white tin, the metal (against the real difference in Mehl et al., arXiv:2010.07168). So a metal's formation energy can be about 0.1 eV too high for each Sn atom, as our fit to measured intermetallics also finds, with a wide scatter. That changes its energy above the hull only where elemental Sn is a competing phase."], "structure": {"cell": {"a": 5.175, "b": 14.538, "c": 4.115}, "sites": [["Ga", "2a", 0, 0, 0], ["Sn", "2c", 0.5, 0, 0.5], ["Sn", "4i", 0, 0.324, 0], ["Sn", "4j", 0, 0.1488, 0.5]], "relaxed_in": "r²SCAN", "starting_structure": "a calculated one from the Alexandria database"}, "values": {"filled_shells": {"Ga 4s": {"electrons_per_atom": 1.5, "centre_eV": -5.24, "lower_mark_eV": -9.3, "upper_mark_eV": -1.4}, "Ga 4p": {"electrons_per_atom": 1.8, "centre_eV": -4.13, "lower_mark_eV": -9.4, "upper_mark_eV": -0.6}, "Sn 5s": {"electrons_per_atom": 1.6, "centre_eV": -6.5, "lower_mark_eV": -10.0, "upper_mark_eV": -1.8}, "Sn 5p": {"electrons_per_atom": 2.3, "centre_eV": -3.38, "lower_mark_eV": -8.6, "upper_mark_eV": -0.6}}, "states_at_the_fermi_level_per_eV_per_atom": 0.51, "mean_states_per_eV_per_atom_in_ranges_from_the_fermi_level": {"−1.5 to 0 eV": 0.48, "−0.3 to 0 eV": 0.52, "0 to 0.3 eV": 0.51, "0 to 1.5 eV": 0.52}, "shares_at_the_fermi_level_percent": {"Sn 5p": 69, "Sn 5s": 14, "Ga 4p": 10, "Ga 4s": 4, "the rest": 3}, "states_at_the_fermi_level_per_eV_per_atom_of_its_element": {"Ga 4s": 0.11, "Ga 4p": 0.32, "Sn 5s": 0.087, "Sn 5p": 0.42}}, "ground_state": {"method": "r²SCAN", "program": "our DFT code", "energy_above_hull_meV_per_atom": 224, "magnetic_order": "none"}, "notes_on_the_results": {"notes": ["Within 1.5 eV of the Fermi level the density of states, per eV and atom and averaged over about 0.1 eV, is highest (0.56) at +1.20 eV. Within 1.5 eV of the Fermi level it is lowest (0.45) at −0.65 eV."]}, "run_times": {"this_property": ["Our DFT code, r²SCAN single point with density of states (6 atoms, 441 k-points, 3,136-point k-mesh for the density of states): 22 s on 16 vCPUs (AMD EPYC)."]}}